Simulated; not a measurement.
{"formula": "Ir", "space_group": "Fm-3m", "property": "the elastic constants, and the bulk, shear and Young's moduli, in HSE06+D3", "method": {"name": "small strains in HSE06, starting from the crystal as relaxed in HSE06+D3", "program": "dft", "run_in": "HSE06+D3", "as_run": ["The DFT code strained the relaxed crystal in HSE06+D3. Its stresses are corrected for a coarse k-mesh by runs of r²SCAN+rVV10. r²SCAN has next to no gap there, so that correction is rough."], "in_general": "The crystal is relaxed in HSE06, with D3 dispersion if its ground state is in HSE06+D3 or has layers, chains or molecules, and strained slightly along each independent direction, in its magnetic order. Each cell's atoms are relaxed on a coarse k-mesh, and r²SCAN's change of stress on a fine one corrects for that, except in magnetic, correlated or nearly gapless insulators. The moduli are Hill's means at 0 K. The DFT code relaxes the crystal and each strained cell's atoms, and gives the stresses. Our own scripts combine them and fit the constants."}, "caution": "Some of these results are doubtful; see the notes after them.", "values": {"bulk_modulus_in_HSE06+D3_in_GPa": 439, "shear_modulus_in_HSE06+D3_in_GPa": 291, "Young's_modulus_in_HSE06+D3_in_GPa": 715}, "structure": {"cell": {"a": 3.787}, "sites": [["Ir", "4a", 0, 0, 0]], "relaxed_in": "HSE06+D3", "starting_structure": "a measured one from the Crystallography Open Database"}, "notes_on_the_results": {"notes": ["The DFT code strained the relaxed crystal in HSE06+D3. Its stresses are corrected for a coarse k-mesh by runs of r²SCAN+rVV10. r²SCAN has next to no gap there, so that correction is rough.", "Elastic constants in GPa (atoms relaxed under strains of about 2%): C₁₁ = 741, C₁₂ = 288, C₄₄ = 344.", "A polycrystal, by Hill's mean: bulk modulus 439 GPa, shear modulus 291 GPa, Young's modulus 715 GPa, Poisson's ratio 0.23.", "With 4,913 k-points on the coarse mesh in place of 3,375, the bulk and shear moduli are 439 and 286 GPa, and single strains' stiffnesses move by up to 3%.", "Held at the hybrid's lattice and not its own, and with its atoms relaxed, r²SCAN+rVV10 gives a bulk modulus of 469 GPa and a shear modulus of 280 GPa."], "on_the_method": {"caveats": ["With 4,913 k-points on the coarse mesh in place of 3,375, the bulk and shear moduli are 439 and 286 GPa, and single strains' stiffnesses move by up to 3%."]}}, "run_times": {"this_calculation": ["r²SCAN+rVV10 relaxation in a fixed cell for the elastic constants (1 atom, 30×30×30 k-mesh, 1 step): 4 s on 4 vCPUs (AMD EPYC).", "r²SCAN+rVV10 relaxation in a fixed cell for the elastic constants, 2 runs (1 atom, 30×30×30 k-mesh, 1 step): 5 to 8 s each on 16 vCPUs (AMD EPYC).", "HSE06+D3 relaxation in a fixed cell for the elastic constants, 2 runs (1 atom, 15×15×15 k-mesh, 1 step): 35 to 39 s each on 16 vCPUs (AMD EPYC).", "r²SCAN+rVV10 single point for the elastic constants, 6 runs (1 atom): from 2 s (15×15×15 k-mesh) to 14 s (30×30×30 k-mesh) on 4 vCPUs (AMD EPYC), summing to 36 s.", "HSE06+D3 single point for the elastic constants, 2 runs (1 atom, 17×17×17 k-mesh): 78 to 79 s each on 16 vCPUs (AMD EPYC).", "Together these used 68 vCPU-minutes."]}}